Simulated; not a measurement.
{"formula": "La2AgZn2", "space_group": "C2/m", "property": "orbital make-up of the electronic states", "method": {"name": "r²SCAN, with Löwdin's projections of the states", "program": "our DFT code", "known_error": "In our tests on 61 crystals, our DFT code and VASP agreed within 0.05 eV on a centre and 1 point on a share nine times in ten, but another choice of orbitals often changes a share by 10 to 60% of itself, and typically moves a centre by 0.1 eV, or by 0.3 for an early metal's d and 0.7 for a metal's p."}, "notes": ["Our DFT code projects the states on free atoms' orbitals, made orthogonal by Löwdin's method, and our own script averages over energy, so counts and shares are approximate.", "A shell's centre is the mean energy of the middle 80% of its filled states, over all its element's atoms, and its marks are the means around their 10% and 90% points. Its count includes its share of the bonds, so a formally empty shell has one too.", "In our tests against measurement (in arXiv:1505.05245 and arXiv:2007.11150), r²SCAN put the d states of Zn and Cd 1.6 to 3.2 eV too high.", "Energies are from the Fermi level, and states are counted down to −12 eV, or −17 for La 5d and Zn 3d. A shell may have gaps between its marks, so its centre is a mean and needn't be a level. Weight in a distant band can pull a mark far out, and the centre too.", "Densities of states are of both spins, and are converged to about 5%, except beside narrow peaks and in dips. Those at the Fermi level are averaged over about 0.1 eV, so beside a steep edge they take in its tail.", "The rest of the states lies in shells that aren't named, such as most elements' outer s, or in no orbital, as between the atoms. Most metals' empty p shells aren't projected on, so their neighbours' counts and shares take in part of that weight.", "The d shell of La is wide enough to take in part of the neighbours' states, so its weight in the filled states and at the Fermi level can be too high.", "The f shell of La is empty in the free atom, so its count is mixed in from other states, and its weight in the filled states and at the Fermi level depends much on the projection."], "structure": {"cell": {"a": 10.399, "b": 4.761, "c": 11.177, "beta": 115.66}, "sites": [["La", "4i", 0.0223, 0, 0.3365], ["La", "4i", 0.2045, 0, 0.1098], ["Ag", "4i", 0.2714, 0, 0.6535], ["Zn", "4i", 0.362, 0, 0.4357], ["Zn", "4i", 0.4992, 0, 0.1108]], "relaxed_in": "r²SCAN", "starting_structure": "a calculated one from the Alexandria database"}, "values": {"filled_shells": {"La 5d": {"electrons_per_atom": 2.6, "centre_eV": -1.6, "lower_mark_eV": -5.0, "upper_mark_eV": -0.3}, "La 4f": {"electrons_per_atom": 0.1, "centre_eV": -1.25, "lower_mark_eV": -5.2, "upper_mark_eV": -0.1}, "Ag 4d": {"electrons_per_atom": 9.7, "centre_eV": -5.27, "lower_mark_eV": -5.9, "upper_mark_eV": -4.7}, "Zn 3d": {"electrons_per_atom": 9.9, "centre_eV": -7.31, "lower_mark_eV": -7.6, "upper_mark_eV": -7.0}}, "states_at_the_fermi_level_per_eV_per_atom": 0.68, "mean_states_per_eV_per_atom_in_ranges_from_the_fermi_level": {"−1.5 to 0 eV": 0.67, "−0.3 to 0 eV": 0.68, "0 to 0.3 eV": 0.92, "0 to 1.5 eV": 0.93}, "shares_at_the_fermi_level_percent": {"La 5d": 61, "La 4f": 7, "Ag 4d": 1, "Zn 3d": 1, "the rest": 30}, "states_at_the_fermi_level_per_eV_per_atom_of_its_element": {"La 5d": 1.04, "La 4f": 0.12, "Ag 4d": 0.048, "Zn 3d": 0.01}}, "ground_state": {"method": "r²SCAN", "program": "our DFT code", "energy_above_hull_meV_per_atom": 25, "magnetic_order": "none"}, "notes_on_the_results": {"notes": ["Within 1.5 eV of the Fermi level the density of states, per eV and atom and averaged over about 0.1 eV, is highest (1.14) at the upper end of that range. Within 1.5 eV of the Fermi level it is lowest (0.44) at the lower end of that range."]}, "run_times": {"this_property": ["Our DFT code, r²SCAN single point with density of states (10 atoms, 9×9×9 k-mesh, 16×16×16 k-mesh for the density of states): 2.3 min on 16 vCPUs (AMD EPYC)."]}}